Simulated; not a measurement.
{"formula": "LiRhPdIn", "space_group": "F-43m", "property": "Bader charges", "method": {"name": "r²SCAN, with Bader's analysis of the density", "program": "our DFT code", "known_error": "In our tests on over 100 crystals, our DFT code's and VASP's mean charges of an element differed by 0.01 e in the median, and by about 0.3 e at most, in perchlorates, where our DFT code's match a calculation with all the electrons."}, "notes": ["A Bader charge is not an oxidation state: in a salt it's usually smaller, and in an alloy it also counts how the atoms share the space.", "Our own script averages the atoms' charges, and gives any maximum of the density on a bond between two like atoms of a non-metal or metalloid to those atoms.", "Electrons between the atoms, as in an electride, count as an atom's unless the density has a maximum there."], "values": {"mean_charges_e": {"Li": 0.85, "Rh": -0.73, "Pd": -0.68, "In": 0.56}, "mean_basin_volumes_Å3": {"Li": 3.1, "Rh": 20.8, "Pd": 20.2, "In": 15.9}}, "structure": {"cell": {"a": 6.218}, "sites": [["Li", "4a", 0, 0, 0], ["Rh", "4c", 0.25, 0.25, 0.25], ["Pd", "4d", 0.75, 0.75, 0.75], ["In", "4b", 0.5, 0.5, 0.5]], "relaxed_in": "r²SCAN", "starting_structure": "a calculated one from the Open Quantum Materials Database"}, "ground_state": {"method": "r²SCAN", "program": "our DFT code", "energy_above_hull_meV_per_atom": 0, "magnetic_order": "none"}, "run_times": {"this_property": ["Our DFT code, r²SCAN single point with Bader charges (4 atoms, 15×15×15 k-mesh): 20 s on 4 vCPUs (Intel Xeon)."]}}